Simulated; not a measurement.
{"formula": "Ba4Ir3O10", "space_group": "Cmce", "property": "plasma frequency and Fermi velocity", "method": {"name": "r²SCAN", "program": "The DFT code and BoltzTraP2 26.3.1", "known_error": "In our tests on 28 metals, its plasma frequencies missed the measured ones by 13% in the median and were mostly too high, most of all in the magnets Fe and FeSn, at 1.7 and 2.6 times the measured."}, "notes": ["BoltzTraP2 interpolated the bands from 1396 irreducible k-points. The sums over the Fermi surface are at 300 K, without spin–orbit coupling. The plasma frequency is Drude's, unscreened. All electrons are taken to have one mean free path λ, which isn't calculated. Correlations that make electrons heavier are left out.", "These are the figures of the magnetic order that is given, and can change much with that order.", "The remaining notes are on the crystal's structure and ground state.", "Without a U, r²SCAN can turn an insulating oxide or halide with moments into a metal.", "r²SCAN can give a metal moments that are too large, or that the real one lacks, and can choose the wrong order."], "caution": "Some of these results are doubtful; see the notes after them.", "structure": {"cell": {"a": 5.775, "b": 13.263, "c": 13.262}, "sites": [["Ba", "8f", 0, 0.0393, 0.3606], ["Ba", "8f", 0, 0.2425, 0.1196], ["Ir", "4a", 0, 0, 0], ["Ir", "8f", 0, 0.121, 0.8514], ["O", "8e", 0.25, 0.3925, 0.25], ["O", "8f", 0, 0.0392, 0.1484], ["O", "8f", 0, 0.2309, 0.3391], ["O", "16g", 0.2292, 0.1125, 0.9671]], "relaxed_in": "r²SCAN", "starting_structure": "a measured one from the Crystallography Open Database"}, "values": {"plasma_frequency_eV": 0.38, "rms_fermi_velocity_1e5_m_per_s": 1.48, "resistivity_times_mean_free_path_1e-16_ohm_m2": 570, "lowest_plasma_frequency_eV": 0.05, "highest_plasma_frequency_eV": 0.6, "resistivity_times_mean_free_path_along_best_axis_1e-16_ohm_m2": 244, "resistivity_times_mean_free_path_along_worst_axis_1e-16_ohm_m2": null, "spin_polarisation_of_current_percent": -100}, "ground_state": {"method": "r²SCAN", "program": "dft", "energy_above_hull_meV_per_atom": 0, "magnetic_order": "ferromagnetic", "kind_of_order_is_decided_in_this_method": false}, "notes_on_the_results": {"notes": ["The plasma frequency is 0.60 eV along a, 0.25 along c and 0.05 along b, with a root mean square of 0.38.", "The resistivity times λ is 244 × 10⁻¹⁶ Ω m² along a, 886 along c and 30000 along b, with a harmonic mean of 570. A product of over 999 isn't given as a value, since it is only rough, and the k-mesh's noise can make it far too low.", "The mean plasma frequency is 0.01 eV for the majority spin and 0.38 eV for the minority spin, which add in squares. In these sums the two spins have 0.00 and 0.04 states per eV and atom. With one relaxation time, the current's spin polarisation is 100%, in favour of the minority spin.", "These figures aren't quite converged: between the two densest k-meshes that were used, the lowest, the middle and the highest plasma frequency differ by 0.02, 0.00 and 0.02 eV, and their root mean square by 3%.", "A plasma frequency under 0.2 eV may be mostly the k-mesh's noise.", "A check of the slopes at some points suggests that the interpolation makes the plasma frequency about 5% too low.", "In this method it has few carriers, whose number rests on a slight overlap of the bands, so these figures are only rough.", "The remaining notes are on the crystal's structure and ground state.", "The magnetic order is undecided, since the lowest states are too close to rank with confidence.", "Spin–orbit coupling takes the ground state's density of states at the Fermi level from 0.07 to 0.32 per eV per atom.", "Spin–orbit coupling takes the ground state's largest spin moment from 0.21 to 0.11 μB."]}, "run_times": {"this_property": ["r²SCAN single point with band energies, 13 runs (34 atoms, 80 k-points, spin-polarised): from 58 s (bands at 88 k-points) to 6.3 min (bands at 320 k-points) on 16 vCPUs, summing to 43 min.", "BoltzTraP2, band interpolation and Boltzmann transport, 5 runs (34 atoms, 14 bands): from 3 s (40 irreducible k-points) to 12 s (1,396 irreducible k-points) on 4 vCPUs, summing to 30 s.", "Together these used 12 vCPU-hours."]}}